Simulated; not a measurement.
{"formula": "CsAlSbH", "space_group": "R3m", "property": "band gap under pressure", "method": {"name": "r²SCAN+rVV10, from cells of slightly less and more volume with the shape and atoms relaxed, at 0 K", "program": "dft", "known_error": "In our tests of r²SCAN on nine mostly stiff crystals without moments, the gap's dE/d ln V was on average 1.0 eV from the measured one and its dE/dP 7 meV per GPa, though a soft crystal's error per GPa can be many times that."}, "notes": ["The slopes leave out spin–orbit coupling, which can change them.", "The remaining notes are on the crystal's structure and ground state.", "The gap in r²SCAN+rVV10 is typically 20 to 30% too narrow, by our tests.", "With spin–orbit coupling a gap in r²SCAN+rVV10 is usually too narrow, so it needn't be nearer the real one than the gap without."], "caution": "Some of these results are doubtful; see the notes after them.", "structure": {"cell": {"a": 4.415, "c": 20.56}, "sites": [["Cs", "3a", 0, 0, 0], ["Al", "3a", 0, 0, 0.4841], ["Sb", "3a", 0, 0, 0.1935], ["H", "3a", 0, 0, 0.4037]], "relaxed_in": "r²SCAN+rVV10", "starting_structure": "a calculated one from the Alexandria database"}, "values": {"gap_slope_with_pressure_meV_per_GPa": -20.5, "gap_slope_with_log_volume_eV": 0.59, "least_direct_gap_slope_with_log_volume_eV": -4.76, "hydrostatic_bulk_modulus_GPa": 28.9}, "ground_state": {"method": "r²SCAN+rVV10", "program": "dft", "energy_above_hull_meV_per_atom": 0, "band_gap_eV": 2.03, "band_gap_with_spin_orbit_eV": 1.84, "magnetic_order": "none"}, "notes_on_the_results": {"notes": ["With 2% less and more volume (steps of 0.02 in ln V), and the shape and atoms relaxed, the pressure changes by +0.60 and −0.55 GPa, which is a bulk modulus of 28.9 GPa. Each 1% of volume changes a by 0.27% and c by 0.46%.", "The r²SCAN+rVV10 gap changes by −13 meV when squeezed and by +11 meV when stretched, so dE/d ln V is 0.59 eV and dE/dP is −20.5 meV per GPa.", "The least direct gap changes by +96 meV when squeezed and by −95 meV when stretched, so its dE/d ln V is −4.76 eV and its dE/dP is 165.1 meV per GPa.", "A slope of under 1 eV in the volume is within the method's error, so even its sign is unsure."]}, "run_times": {"this_property": ["r²SCAN+rVV10 relaxation in a fixed cell, 5 runs (4 atoms, 392 k-points): from 17 s (3 steps) to 22 s (4 steps) on 4 vCPUs (Intel Xeon), summing to 93 s.", "r²SCAN+rVV10 single point with band energies, 3 runs (4 atoms, 108 k-points, bands at 39 k-points): 8 s each on 4 vCPUs (Intel Xeon), summing to 24 s.", "Together these used 7.8 vCPU-minutes."]}}